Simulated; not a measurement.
{"formula": "Sc2InAl5", "space_group": "Amm2", "property": "relaxed structure and formation energy", "method": {"name": "r²SCAN", "program": "dft", "known_error": "On alloys and other crystals with few anions or none in our tests, it missed measured formation enthalpies by 0.05 eV per atom and volumes by 1.5% on average. Its competing phases and elements may have used any of our builds. Put on one zero, their energies agreed within 0.13 meV per atom in nine of ten, but about one magnetic run in fifty ended in another state."}, "notes": ["A learned potential took the relaxation's first steps, and DFT finished it. No distortion of lower symmetry was looked for, except any that an order of spins or orbitals brings, so the crystal may be unstable against one.", "The hull is built from a list of measured and predicted phases of these elements, in the same method. Most of those were relaxed by a learned potential and then loosely by DFT, which in a few left the potential's cell as it was.", "In our tests the cohesive energies of 22 transition metals missed by 0.4 eV per atom on average, and a compound carries its elements' errors in proportion.", "The states at the Fermi level are averaged over about 0.1 eV.", "A label such as Sc1 counts that element's sites, in the structure's order.", "The formation energy is relative to hcp Sc (ferromagnetic in r²SCAN, unlike the real metal; the moments lower that metal by about 40 meV per Sc atom), tetragonal In and fcc Al.", "Our list of phases has no other structure of this formula, so none was compared."], "values": {"formation_energy_eV_per_atom": -0.37, "energy_above_hull_meV_per_atom": 97, "cohesive_energy_eV_per_atom": 3.92, "band_gap_eV": 0.0, "states_at_fermi_level_per_eV_per_atom": 0.47, "unenhanced_sommerfeld_coefficient_mJ_per_K2_per_mol_of_atoms": 1.12, "density_g_per_cm3": 3.89, "volume_Å3_per_atom": 18.14, "magnetic_order": "none", "dimensions_of_bonding": 3, "is_polar": true, "nearest_neighbours_Å": {"Al–Al": 2.79, "In–Al": 2.86, "Sc–Al": 2.89}, "neighbours": {"Sc1": "10 Al (4 at 2.97, 4 at 2.98 and 2 at 2.99 Å) and 2 In at 2.99 Å [anticuboctahedron]", "Sc2": "10 Al at 2.89 to 3.05 Å and 2 In at 2.97 Å [anticuboctahedron]", "In": "8 Al (2 at 2.86, 4 at 2.91 and 2 at 3.07 Å) and 4 Sc (2 at 2.97 and 2 at 2.99 Å) [anticuboctahedron]", "Al1": "8 Al (2 at 2.79, 4 at 2.86 and 2 at 3.15 Å) and 4 Sc at 2.99 Å [anticuboctahedron]", "Al2": "6 Al at 2.81 to 3.18 Å, 2 In at 2.86 and 3.07 Å and 4 Sc at 2.97 Å [anticuboctahedron]", "Al3": "6 Al at 2.79 to 3.15 Å, 4 Sc (1 at 2.89, 2 at 2.98 and 1 at 3.05 Å) and 2 In at 2.91 Å [anticuboctahedron]"}, "lowest_mixture_of_other_formulas": [{"formula": "ScAl3", "space_group": "Pm-3m", "share_of_atoms": 0.833, "formation_energy_eV_per_atom": -0.481, "structure_is_from": "the Materials Project"}, {"formula": "ScIn3", "space_group": "Pm-3m", "share_of_atoms": 0.167, "formation_energy_eV_per_atom": -0.396, "structure_is_from": "the Materials Project"}], "energy_above_that_mixture_meV_per_atom": 97}, "structure": {"cell": {"a": 4.728, "b": 5.986, "c": 10.253}, "sites": [["Sc", "2a", 0, 0, 0], ["Sc", "2b", 0.5, 0, 0.3265], ["In", "2a", 0, 0, 0.5014], ["Al", "2b", 0.5, 0, 0.8222], ["Al", "4d", 0, 0.2346, 0.7449], ["Al", "4e", 0.5, 0.2394, 0.5892]], "relaxed_in": "r²SCAN", "before_relaxation": {"source": "a calculated one from the Open Quantum Materials Database", "space_group": "Amm2", "cell": {"a": 4.751, "b": 5.997, "c": 10.318}, "sites": [["Sc", "2a", 0, 0, 0], ["Sc", "2b", 0.5, 0, 0.328], ["In", "2a", 0, 0, 0.5029], ["Al", "2b", 0.5, 0, 0.8231], ["Al", "4d", 0, 0.2372, 0.7464], ["Al", "4e", 0.5, 0.2429, 0.5898]]}}, "notes_on_the_results": {"notes": ["No lower state came from starting with parallel or opposed spins."]}, "run_times": {"relaxation_and_ground_state": ["The learned potential PET-MAD, first guess at the structure, which DFT may not use (8 atoms): 9 s on 4 vCPUs (Intel Xeon).", "r²SCAN single point, 7 runs (8 atoms): from 8 s (252 k-points, light settings) to 19 s (576 k-points) on 4 vCPUs (AMD EPYC), summing to 90 s.", "r²SCAN single point, 4 runs (16 atoms, spin-polarised, light settings): from 9 s to 14 s (both of those: 126 k-points) on 16 vCPUs (AMD EPYC), summing to 44 s.", "r²SCAN relaxation, 2 runs (8 atoms): 11 s (240 k-points, 6 steps) and 14 s (576 k-points, 7 steps) on 16 vCPUs (AMD EPYC).", "r²SCAN single point with band energies (8 atoms, 300 k-points, bands at 266 k-points): 10 s on 16 vCPUs (Intel Xeon).", "Together these used 28 vCPU-minutes."]}}